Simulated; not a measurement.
{"formula": "Au2GeBi", "space_group": "Pmmn", "property": "plasma frequency and Fermi velocity", "method": {"name": "r²SCAN", "program": "The DFT code and BoltzTraP2 26.3.1", "known_error": "In our tests on 28 metals, its plasma frequencies missed the measured ones by 13% in the median and were mostly too high, most of all in the magnets Fe and FeSn, at 1.7 and 2.6 times the measured."}, "notes": ["BoltzTraP2 interpolated the bands from 3456 irreducible k-points. The sums over the Fermi surface are at 300 K, without spin–orbit coupling. The plasma frequency is Drude's, unscreened. All electrons are taken to have one mean free path λ, which isn't calculated. Correlations that make electrons heavier are left out."], "values": {"plasma_frequency_eV": 6.43, "rms_fermi_velocity_1e5_m_per_s": 10.1, "resistivity_times_mean_free_path_1e-16_ohm_m2": 12.6, "lowest_plasma_frequency_eV": 6.01, "highest_plasma_frequency_eV": 6.95, "resistivity_times_mean_free_path_along_best_axis_1e-16_ohm_m2": 10.9, "resistivity_times_mean_free_path_along_worst_axis_1e-16_ohm_m2": 14.8}, "structure": {"origin_choice": 2, "cell": {"a": 4.225, "b": 5.582, "c": 7.643}, "sites": [["Au", "4e", 0.25, 0.5015, 0.211], ["Ge", "2a", 0.25, 0.25, 0.9134], ["Bi", "2b", 0.25, 0.75, 0.5791]], "relaxed_in": "r²SCAN", "starting_structure": "a calculated one from the Alexandria database"}, "ground_state": {"method": "r²SCAN", "program": "dft", "energy_above_hull_meV_per_atom": 60, "magnetic_order": "none"}, "notes_on_the_results": {"notes": ["The plasma frequency is 6.95 eV along a, 6.29 along b and 6.01 along c, with a root mean square of 6.43. On their own k-mesh, these sums have 0.35 states per eV and atom at the Fermi level.", "The resistivity times λ is 10.9 × 10⁻¹⁶ Ω m² along a, 12.8 along b and 14.8 along c, with a harmonic mean of 12.6."]}, "run_times": {"this_property": ["r²SCAN single point with band energies (8 atoms, 315 k-points, bands at 84 k-points): 20 s on 4 vCPUs (AMD EPYC).", "r²SCAN single point with band energies, 10 runs (8 atoms, 315 k-points): from 10 s (bands at 192 k-points) to 51 s (bands at 1,152 k-points) on 16 vCPUs, summing to 3.4 min.", "BoltzTraP2, band interpolation and Boltzmann transport, 4 runs (8 atoms, 6 bands): from 9 s (84 irreducible k-points) to 15 s (1,284 irreducible k-points) on 4 vCPUs (AMD EPYC), summing to 47 s.", "BoltzTraP2, band interpolation and Boltzmann transport (8 atoms, 6 bands, 3,456 irreducible k-points): 41 s on 32 vCPUs (AMD EPYC).", "Together these used 81 vCPU-minutes."]}}